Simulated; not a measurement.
{"title": "Infrared bands before and after a step. Dissociative adsorption, on bare GaN(10-10): SiMe₃(NMe₂) dissociates at its bond to NMe₂", "sort": "dissociative adsorption", "process": "Steps of this sort occur in an inhibitor's adsorption for area-selective deposition. These molecules and this surface are one of many combinations that were calculated for comparison, and need not be a working process.", "equation": "SiMe₃(NMe₂) → SiMe₃* + NMe₂*", "notation": "A star marks what is bound to the surface. Me is methyl and NMe₂ is dimethylamido.", "surface": "bare GaN(10-10)", "molecules": ["SiMe₃(NMe₂), (dimethylamino)trimethylsilane (DMATMS)"], "series": [{"series": "on several surfaces: SiMe₃(NMe₂) dissociates at its bond to NMe₂", "what_changes": "the surface", "here": "bare GaN(10-10)"}], "method": {"structures": "The slab was cut from the bulk crystal, with 4 bilayers and a bare, relaxed back. The lowest 2 are held. The cell has r²SCAN+rVV10's own lattice constants. A learned potential (or in a few steps a rule) proposed the step's product, and r²SCAN+rVV10 in our DFT code relaxed it and the surface before the step. Lower forms may exist. The periodic cell is 10.85 by 10.35 Å at 118°, with about 10 Å of vacuum along z. For this record each method relaxed all but the 48 held atoms again, in that same cell, by our quasi-Newton optimiser on VASP's forces, to 0.015 eV/Å unless a doubt says otherwise.", "dft": "Plane-wave PAW DFT in VASP 6.6.1, with a cutoff of 520 eV, the Γ point alone, Gaussian smearing of 0.01 eV, a dipole correction, and no spin unless a note says so. A value is r²SCAN+rVV10's unless it names another method.", "vibrations": "Each method's force constants are from central differences of its forces, at ±0.03 Å, or ±0.015 Å for an H on C, N, O, F or another H. Only the atoms whose positions are listed move: the added and the reacting groups, some other groups whose bond to H the step stretches, shortens or turns, and some of the atoms that hold them. The others are held in place, and atoms that a translation of the slab relates share their constants.", "bands": "A band gathers nearby modes with one assignment, and gives their summed intensity and their mean wavenumber, weighted by the intensities of r²SCAN+rVV10's modes. Another method's modes, and those with every moving H replaced by D, are matched by overlap, and left out where that is poor. Modes under 300 cm⁻¹ aren't given, nor the slab's own, nor most that are dark because like groups move out of phase. A band's coupling is the kinetic energy that the held neighbours would have as free masses, as a share of its own. It's stated from 4%, where the band is less sure, and the band is left out from 8%, or from 30% for a ligand's own motion. Some that are given still lie among the slab's own phonons, and would mix with them.", "assignments": "Our code makes the assignments, by each bond's share of the potential energy and the bends' kinetic energies. Shares are rough for bends, and for bonds in a ring or a bridge, so a name with a share under half is unsure too. “On” lists a group's bonded neighbours, and a dash says nothing of a bond's order. Symmetric and antisymmetric compare a bridge's bonds to like atoms, and otherwise the like bonds of the atom that is named first. A skeletal bend changes the directions of the named atom's bonds to heavy atoms. Its share is scaled down above 1100 cm⁻¹, where such motion is mostly recoil. A force constant is the Cartesian one between the bond's two atoms, along the bond, and not a valence one.", "intensities": "An intensity is the usual double-harmonic one, per mole of cells, for only the named directions of the field. The normal one is from the slope of the whole cell's dipole, so it includes the slab's screening, and is that for a field in the vacuum. That slope is found from the forces in fields of ±0.1 V/Å. The in-plane one sums both directions, from PBEsol's Born charges by perturbation theory, with no dipole correction. These are rough on so few k-points, and what their sum misses zero by is taken off the slab's own heavy atoms. ", "anharmonicity": "“With anharmonicity” is an estimate for stretches of H, which takes each bond as a Morse oscillator whose exponent is from DFT's forces at ±0.06 Å, with one exponent for all of a carbon's H. It's rough for hydrogen-bonded groups."}, "known_errors": ["Against 31 measured bands of groups on semiconductors, r²SCAN+rVV10's wavenumbers (with anharmonicity for stretches of H, and otherwise harmonic) are a median 0.6% off, or 12 cm⁻¹, with 12 too high. 30 are within 6%, and the worst is 7% off. Of 23 differences of 20 cm⁻¹ or more between like bands, 23 have the right sign, and their median error is 30%. That passed our marks, which were a median of 2.5%, nine in ten within 6%, four signs in five, and differences to 50%.", "Intensities weren't checked on surfaces. In 21 measured bands of 8 small gases, r²SCAN+rVV10's are a median 18% off, and lie between 0.7 and 1.6 times the measured ones, which are themselves unsure by 10 to 20%.", "On 10 structures, letting one more shell of atoms move moved the bands above 1200 cm⁻¹ by a median of under 0.1% (at most 0.9%), and moved or split the lower ones by a median 0.7% (at most 7.4%). The former's intensities of over 10 km/mol changed by a median of under 1% (at most 87%).", "On 10 structures, a cutoff of 800 eV with finer grids (or on a metal a finer k-mesh and semicore shells) moved the bands above 1200 cm⁻¹ by a median 0.4% (at most 0.9%), and moved or split the lower ones by a median 0.2% (at most 2.1%). The former's intensities of over 10 km/mol changed by a median 3% (at most 25%).", "Wavenumbers are unscaled, and are for this one structure at rest, with its periodic images moving in phase. Overtones, Fermi resonances, line widths, temperature, other conformers and sites, and coupling to groups that are held are all left out."], "after_the_step": {"moving_atoms": "Ga₃SiC₅H₁₅N₂", "modes_given": "51 of 78", "bands": [{"assignment": "antisymmetric C–H stretch of CH₃ on Si", "at": "C98 C106", "modes": 2, "harmonic_per_cm": {"r²SCAN+rVV10": 3156, "rev-vdW-DF2": 3075, "PBEsol": 3070}, "with_anharmonicity_per_cm": 3027, "harmonic_with_D_per_cm": 2330, "normal_intensity_km_per_mol": {"r²SCAN+rVV10": 0.0, "rev-vdW-DF2": 0.0, "PBEsol": 0.0}, "in_plane_intensity_km_per_mol": {"PBEsol": 4.8}, "bond_Å": {"r²SCAN+rVV10": 1.089, "rev-vdW-DF2": 1.097, "PBEsol": 1.1}, "force_constant_eV_per_Å2": 31.2}, {"assignment": "antisymmetric C–H stretch of CH₃ on Si", "at": "C98 C106", "modes": 2, "harmonic_per_cm": {"r²SCAN+rVV10": 3093, "rev-vdW-DF2": 3009, "PBEsol": 3019}, "with_anharmonicity_per_cm": 2964, "harmonic_with_D_per_cm": 2286, "normal_intensity_km_per_mol": {"r²SCAN+rVV10": 1.7, "rev-vdW-DF2": 1.2, "PBEsol": 0.0}, "in_plane_intensity_km_per_mol": {"PBEsol": 11}, "bond_Å": {"r²SCAN+rVV10": 1.094, "rev-vdW-DF2": 1.103, "PBEsol": 1.105}, "force_constant_eV_per_Å2": 30.0}, {"assignment": "antisymmetric C–H stretch of CH₃ on Si", "at": "C102", "modes": 2, "harmonic_per_cm": {"r²SCAN+rVV10": 3037, "rev-vdW-DF2": 2955, "PBEsol": 2971}, "with_anharmonicity_per_cm": 2907, "harmonic_with_D_per_cm": 2242, "normal_intensity_km_per_mol": {"r²SCAN+rVV10": 4.7, "rev-vdW-DF2": 8.2, "PBEsol": 2.4}, "in_plane_intensity_km_per_mol": {"PBEsol": 17}, "bond_Å": {"r²SCAN+rVV10": 1.099, "rev-vdW-DF2": 1.108, "PBEsol": 1.109}, "force_constant_eV_per_Å2": 28.9}, {"assignment": "symmetric C–H stretch of CH₃ on Si", "at": "C98 C106", "modes": 2, "harmonic_per_cm": {"r²SCAN+rVV10": 3014, "rev-vdW-DF2": 2936, "PBEsol": 2937}, "with_anharmonicity_per_cm": 2886, "harmonic_with_D_per_cm": 2169, "normal_intensity_km_per_mol": {"r²SCAN+rVV10": 12, "rev-vdW-DF2": 10, "PBEsol": 16}, "in_plane_intensity_km_per_mol": {"PBEsol": 28}, "bond_Å": {"r²SCAN+rVV10": 1.095, "rev-vdW-DF2": 1.103, "PBEsol": 1.104}, "force_constant_eV_per_Å2": 29.9}, {"assignment": "antisymmetric C–H stretch of CH₃ on N", "at": "C110 C112", "modes": 4, "harmonic_per_cm": {"r²SCAN+rVV10": 2977, "rev-vdW-DF2": 2898, "PBEsol": 2909}, "range_per_cm": [2965, 2989], "with_anharmonicity_per_cm": 2839, "harmonic_with_D_per_cm": 2204, "normal_intensity_km_per_mol": {"r²SCAN+rVV10": 76, "rev-vdW-DF2": 56, "PBEsol": 53}, "in_plane_intensity_km_per_mol": {"PBEsol": 330}, "bond_Å": {"r²SCAN+rVV10": 1.101, "rev-vdW-DF2": 1.11, "PBEsol": 1.112}, "force_constant_eV_per_Å2": 27.1}, {"assignment": "symmetric C–H stretch of CH₃ on Si", "at": "C102", "modes": 1, "harmonic_per_cm": {"r²SCAN+rVV10": 2962, "rev-vdW-DF2": 2888, "PBEsol": 2890}, "with_anharmonicity_per_cm": 2832, "harmonic_with_D_per_cm": 2134, "normal_intensity_km_per_mol": {"r²SCAN+rVV10": 4.1, "rev-vdW-DF2": 8.9, "PBEsol": 12}, "in_plane_intensity_km_per_mol": {"PBEsol": 27}, "bond_Å": {"r²SCAN+rVV10": 1.1, "rev-vdW-DF2": 1.108, "PBEsol": 1.11}, "force_constant_eV_per_Å2": 28.5}, {"assignment": "symmetric C–H stretch of CH₃ on N", "at": "C110 C112", "modes": 2, "harmonic_per_cm": {"r²SCAN+rVV10": 2916, "rev-vdW-DF2": 2841, "PBEsol": 2845}, "range_per_cm": [2915, 2924], "by_field_per_cm": {"normal": 2924, "in_plane": 2916}, "with_anharmonicity_per_cm": 2778, "harmonic_with_D_per_cm": 2090, "normal_intensity_km_per_mol": {"r²SCAN+rVV10": 19, "rev-vdW-DF2": 29, "PBEsol": 20}, "in_plane_intensity_km_per_mol": {"PBEsol": 240}, "bond_Å": {"r²SCAN+rVV10": 1.102, "rev-vdW-DF2": 1.11, "PBEsol": 1.112}, "force_constant_eV_per_Å2": 27.1}, {"assignment": "antisymmetric deformation of CH₃ on N", "at": "C110 C112", "modes": 2, "harmonic_per_cm": {"r²SCAN+rVV10": 1495, "rev-vdW-DF2": 1450, "PBEsol": 1428}, "range_per_cm": [1486, 1501], "harmonic_with_D_per_cm": 1078, "normal_intensity_km_per_mol": {"r²SCAN+rVV10": 0.9, "rev-vdW-DF2": 0.4, "PBEsol": 1.3}, "in_plane_intensity_km_per_mol": {"PBEsol": 14}}, {"assignment": "antisymmetric deformation of CH₃ on Si", "at": "C98 C102 C106", "modes": 6, "harmonic_per_cm": {"r²SCAN+rVV10": 1448, "rev-vdW-DF2": 1409, "PBEsol": 1390}, "range_per_cm": [1419, 1471], "by_field_per_cm": {"normal": 1467, "in_plane": 1435}, "harmonic_with_D_per_cm": 1049, "normal_intensity_km_per_mol": {"r²SCAN+rVV10": 7.2, "rev-vdW-DF2": 6.7, "PBEsol": 7.4}, "in_plane_intensity_km_per_mol": {"PBEsol": 7.0}}, {"assignment": "umbrella of CH₃ on N", "at": "C110 C112", "share_percent": 48, "mixed_with": "antisymmetric deformation of CH₃ on N (29%); antisymmetric deformation of CH₃ on Si (23%)", "modes": 1, "harmonic_per_cm": {"r²SCAN+rVV10": 1445, "rev-vdW-DF2": 1403, "PBEsol": 1379}, "normal_intensity_km_per_mol": {"r²SCAN+rVV10": 0.4, "rev-vdW-DF2": 0.0, "PBEsol": 0.0}, "in_plane_intensity_km_per_mol": {"PBEsol": 14}}, {"assignment": "antisymmetric deformation of CH₃ on N", "at": "C110 C112", "share_percent": 62, "mixed_with": "umbrella of CH₃ on N (29%)", "modes": 2, "harmonic_per_cm": {"r²SCAN+rVV10": 1431, "rev-vdW-DF2": 1389, "PBEsol": 1362}, "range_per_cm": [1430, 1434], "harmonic_with_D_per_cm": 1038, "normal_intensity_km_per_mol": {"r²SCAN+rVV10": 2.2, "rev-vdW-DF2": 1.7, "PBEsol": 3.9}, "in_plane_intensity_km_per_mol": {"PBEsol": 18}}, {"assignment": "umbrella of CH₃ on N", "at": "C110 C112", "modes": 1, "harmonic_per_cm": {"r²SCAN+rVV10": 1405, "rev-vdW-DF2": 1368, "PBEsol": 1341}, "normal_intensity_km_per_mol": {"r²SCAN+rVV10": 0.0, "rev-vdW-DF2": 0.0, "PBEsol": 0.0}, "in_plane_intensity_km_per_mol": {"PBEsol": 0.5}}, {"assignment": "rock of CH₃ on N", "at": "C110 C112", "share_percent": 66, "modes": 1, "harmonic_per_cm": {"r²SCAN+rVV10": 1260, "rev-vdW-DF2": 1221, "PBEsol": 1214}, "normal_intensity_km_per_mol": {"r²SCAN+rVV10": 5.5, "rev-vdW-DF2": 5.0, "PBEsol": 11}, "in_plane_intensity_km_per_mol": {"PBEsol": 32}}, {"assignment": "umbrella of CH₃ on Si", "at": "C98 C102 C106", "modes": 3, "harmonic_per_cm": {"r²SCAN+rVV10": 1255, "rev-vdW-DF2": 1227, "PBEsol": 1192}, "range_per_cm": [1245, 1269], "by_field_per_cm": {"normal": 1269, "in_plane": 1251}, "harmonic_with_D_per_cm": 990, "normal_intensity_km_per_mol": {"r²SCAN+rVV10": 23, "rev-vdW-DF2": 20, "PBEsol": 21}, "in_plane_intensity_km_per_mol": {"PBEsol": 99}}, {"assignment": "antisymmetric N–C stretch of CH₃ on N", "at": "C110 C112", "modes": 1, "harmonic_per_cm": {"r²SCAN+rVV10": 1179, "rev-vdW-DF2": 1156, "PBEsol": 1187}, "harmonic_with_D_per_cm": 1175, "normal_intensity_km_per_mol": {"r²SCAN+rVV10": 0.0, "rev-vdW-DF2": 0.0, "PBEsol": 0.0}, "in_plane_intensity_km_per_mol": {"PBEsol": 110}, "bond_Å": {"r²SCAN+rVV10": 1.446, "rev-vdW-DF2": 1.451, "PBEsol": 1.442}, "force_constant_eV_per_Å2": 20.8}, {"assignment": "rock of CH₃ on N", "at": "C110 C112", "modes": 1, "harmonic_per_cm": {"r²SCAN+rVV10": 1102, "rev-vdW-DF2": 1067, "PBEsol": 1053}, "harmonic_with_D_per_cm": 844, "normal_intensity_km_per_mol": {"r²SCAN+rVV10": 0.0, "rev-vdW-DF2": 0.0, "PBEsol": 0.0}, "in_plane_intensity_km_per_mol": {"PBEsol": 0.1}}, {"assignment": "rock of CH₃ on N", "at": "C110 C112", "modes": 1, "harmonic_per_cm": {"r²SCAN+rVV10": 1065, "rev-vdW-DF2": 1034, "PBEsol": 1023}, "harmonic_with_D_per_cm": 821, "normal_intensity_km_per_mol": {"r²SCAN+rVV10": 0.0, "rev-vdW-DF2": 0.0, "PBEsol": 0.0}, "in_plane_intensity_km_per_mol": {"PBEsol": 0.9}}, {"assignment": "symmetric N–C stretch of CH₃ on N", "at": "C110 C112", "share_percent": 73, "mixed_with": "rock of CH₃ on N (17%)", "modes": 1, "harmonic_per_cm": {"r²SCAN+rVV10": 970, "rev-vdW-DF2": 946, "PBEsol": 963}, "harmonic_with_D_per_cm": 825, "normal_intensity_km_per_mol": {"r²SCAN+rVV10": 12, "rev-vdW-DF2": 12, "PBEsol": 9.3}, "in_plane_intensity_km_per_mol": {"PBEsol": 42}, "bond_Å": {"r²SCAN+rVV10": 1.446, "rev-vdW-DF2": 1.451, "PBEsol": 1.442}, "force_constant_eV_per_Å2": 20.8}, {"assignment": "rock of CH₃ on Si", "at": "C98 C102 C106", "share_percent": 75, "modes": 3, "harmonic_per_cm": {"r²SCAN+rVV10": 836, "rev-vdW-DF2": 818, "PBEsol": 808}, "range_per_cm": [830, 858], "by_field_per_cm": {"normal": 857, "in_plane": 834}, "harmonic_with_D_per_cm": 709, "normal_intensity_km_per_mol": {"r²SCAN+rVV10": 55, "rev-vdW-DF2": 44, "PBEsol": 50}, "in_plane_intensity_km_per_mol": {"PBEsol": 520}}, {"assignment": "rock of CH₃ on Si", "at": "C98 C106", "share_percent": 64, "mixed_with": "antisymmetric Si–C stretch of CH₃ on Si (15%)", "modes": 1, "harmonic_per_cm": {"r²SCAN+rVV10": 779, "rev-vdW-DF2": 763, "PBEsol": 748}, "harmonic_with_D_per_cm": 633, "normal_intensity_km_per_mol": {"r²SCAN+rVV10": 0.1, "rev-vdW-DF2": 0.0, "PBEsol": 0.0}, "in_plane_intensity_km_per_mol": {"PBEsol": 53}}, {"assignment": "Si–N stretch of N on three Ga and Si", "at": "N93", "share_percent": 56, "mixed_with": "symmetric Ga–N stretch of N on three Ga and Si (20%)", "modes": 1, "harmonic_per_cm": {"r²SCAN+rVV10": 766, "rev-vdW-DF2": 734, "PBEsol": 735}, "normal_intensity_km_per_mol": {"r²SCAN+rVV10": 51, "rev-vdW-DF2": 51, "PBEsol": 43}, "in_plane_intensity_km_per_mol": {"PBEsol": 0.8}, "bond_Å": {"r²SCAN+rVV10": 1.794, "rev-vdW-DF2": 1.814, "PBEsol": 1.812}, "force_constant_eV_per_Å2": 12.5}, {"assignment": "antisymmetric Si–C stretch of CH₃ on Si", "at": "C98 C106", "share_percent": 43, "mixed_with": "rock of CH₃ on Si (29%)", "modes": 2, "harmonic_per_cm": {"r²SCAN+rVV10": 686, "rev-vdW-DF2": 667, "PBEsol": 663}, "range_per_cm": [686, 698], "normal_intensity_km_per_mol": {"r²SCAN+rVV10": 0.5, "rev-vdW-DF2": 0.0, "PBEsol": 0.1}, "in_plane_intensity_km_per_mol": {"PBEsol": 190}, "bond_Å": {"r²SCAN+rVV10": 1.867, "rev-vdW-DF2": 1.879, "PBEsol": 1.872}, "force_constant_eV_per_Å2": 14.5}, {"assignment": "rock of CH₃ on Si", "at": "C98 C102 C106", "modes": 1, "harmonic_per_cm": {"r²SCAN+rVV10": 649, "rev-vdW-DF2": 641, "PBEsol": 626}, "harmonic_with_D_per_cm": 489, "normal_intensity_km_per_mol": {"r²SCAN+rVV10": 0.0, "rev-vdW-DF2": 0.0, "PBEsol": 0.0}, "in_plane_intensity_km_per_mol": {"PBEsol": 3.3}}, {"assignment": "antisymmetric Si–C stretch of CH₃ on Si", "at": "C98 C102 C106", "share_percent": 52, "mixed_with": "rock of CH₃ on Si (31%)", "modes": 1, "harmonic_per_cm": {"r²SCAN+rVV10": 638, "rev-vdW-DF2": 624, "PBEsol": 621}, "normal_intensity_km_per_mol": {"r²SCAN+rVV10": 0.6, "rev-vdW-DF2": 0.1, "PBEsol": 0.4}, "in_plane_intensity_km_per_mol": {"PBEsol": 19}, "bond_Å": {"r²SCAN+rVV10": 1.882, "rev-vdW-DF2": 1.892, "PBEsol": 1.885}, "force_constant_eV_per_Å2": 13.6}, {"assignment": "symmetric Si–C stretch of CH₃ on Si", "at": "C102", "modes": 1, "harmonic_per_cm": {"r²SCAN+rVV10": 619, "rev-vdW-DF2": 601, "PBEsol": 604}, "harmonic_with_D_per_cm": 550, "normal_intensity_km_per_mol": {"r²SCAN+rVV10": 4.6, "rev-vdW-DF2": 4.6, "PBEsol": 6.1}, "in_plane_intensity_km_per_mol": {"PBEsol": 93}, "bond_Å": {"r²SCAN+rVV10": 1.893, "rev-vdW-DF2": 1.902, "PBEsol": 1.895}, "force_constant_eV_per_Å2": 13.0}, {"assignment": "antisymmetric Ga–N stretch of N on three Ga and Si", "at": "N93", "modes": 1, "harmonic_per_cm": {"r²SCAN+rVV10": 595, "rev-vdW-DF2": 574, "PBEsol": 577}, "normal_intensity_km_per_mol": {"r²SCAN+rVV10": 0.0, "rev-vdW-DF2": 0.0, "PBEsol": 0.0}, "in_plane_intensity_km_per_mol": {"PBEsol": 380}, "bond_Å": {"r²SCAN+rVV10": 1.98, "rev-vdW-DF2": 1.988, "PBEsol": 1.978}, "force_constant_eV_per_Å2": 6.6}, {"assignment": "Ga–N stretch of N on two C and Ga", "at": "N111", "share_percent": 37, "mixed_with": "antisymmetric Ga–N stretch of N on three Ga and Si (29%)", "modes": 1, "harmonic_per_cm": {"r²SCAN+rVV10": 549, "rev-vdW-DF2": 531, "PBEsol": 534}, "harmonic_with_D_per_cm": 495, "normal_intensity_km_per_mol": {"r²SCAN+rVV10": 1.2, "rev-vdW-DF2": 0.7, "PBEsol": 1.7}, "in_plane_intensity_km_per_mol": {"PBEsol": 110}, "bond_Å": {"r²SCAN+rVV10": 1.871, "rev-vdW-DF2": 1.881, "PBEsol": 1.869}, "force_constant_eV_per_Å2": 14.3}, {"assignment": "antisymmetric Ga–N stretch of N on three Ga and Si", "at": "N93", "share_percent": 50, "mixed_with": "Ga–N stretch of N on two C and Ga (21%)", "modes": 1, "harmonic_per_cm": {"r²SCAN+rVV10": 539, "rev-vdW-DF2": 523, "PBEsol": 523}, "normal_intensity_km_per_mol": {"r²SCAN+rVV10": 1.5, "rev-vdW-DF2": 1.7, "PBEsol": 1.3}, "in_plane_intensity_km_per_mol": {"PBEsol": 160}, "bond_Å": {"r²SCAN+rVV10": 2.012, "rev-vdW-DF2": 2.019, "PBEsol": 2.005}, "force_constant_eV_per_Å2": 5.1}, {"assignment": "skeletal bend at N on two C and Ga", "at": "N111", "share_percent": 41, "mixed_with": "Ga–N stretch of N on two C and Ga (20%); skeletal bend at Ga on four N (18%)", "modes": 1, "harmonic_per_cm": {"r²SCAN+rVV10": 360, "rev-vdW-DF2": 345, "PBEsol": 334}, "harmonic_with_D_per_cm": 314, "normal_intensity_km_per_mol": {"r²SCAN+rVV10": 4.8, "rev-vdW-DF2": 2.7, "PBEsol": 4.2}, "in_plane_intensity_km_per_mol": {"PBEsol": 14}}, {"assignment": "torsion of CH₃ on Si", "at": "C102", "modes": 1, "harmonic_per_cm": {"r²SCAN+rVV10": 329, "rev-vdW-DF2": 315, "PBEsol": 325}, "harmonic_with_D_per_cm": 238, "normal_intensity_km_per_mol": {"r²SCAN+rVV10": 0.0, "rev-vdW-DF2": 0.0, "PBEsol": 0.0}, "in_plane_intensity_km_per_mol": {"PBEsol": 0.1}}, {"assignment": "torsion of CH₃ on N", "at": "C110 C112", "share_percent": 44, "mixed_with": "skeletal bend at Ga on four N (18%); motion of the slab's own bonds (15%)", "coupling_percent": 23, "modes": 1, "harmonic_per_cm": {"r²SCAN+rVV10": 312, "rev-vdW-DF2": 299, "PBEsol": 289}, "normal_intensity_km_per_mol": {"r²SCAN+rVV10": 0.1, "rev-vdW-DF2": 0.5, "PBEsol": 1.0}, "in_plane_intensity_km_per_mol": {"PBEsol": 25}}], "strongest_left_out_for_their_coupling": ["skeletal bend at Ga on four N", "skeletal bend at Si on three C and N"], "agreement": "rev-vdW-DF2's wavenumbers lie a mean 2.8% below r²SCAN+rVV10's, and it agrees on the order of 84 of 84 pairs of bands 20 to 200 cm⁻¹ apart. PBEsol's wavenumbers lie a mean 3.4% below r²SCAN+rVV10's, and it agrees on the order of 84 of 84 pairs of bands 20 to 200 cm⁻¹ apart.", "positions_Å": "Ga76 2.80 1.49 13.07; Ga78 5.61 3.01 13.07; Ga87 5.44 -0.04 14.03; N93 4.48 1.74 14.09; Si97 4.21 2.21 15.80; C98 5.78 2.56 16.75; H99 6.42 3.27 16.22; H100 5.49 2.98 17.72; H101 6.36 1.66 16.94; C102 3.31 3.87 16.00; H103 3.84 4.79 15.71; H104 3.24 3.98 17.09; H105 2.25 3.93 15.69; C106 3.06 1.08 16.73; H107 2.08 1.02 16.25; H108 2.94 1.50 17.74; H109 3.45 0.07 16.84; C110 7.11 -0.61 16.29; N111 5.76 -0.61 15.78; C112 5.04 -1.75 16.29; H113 7.69 0.23 15.89; H114 7.66 -1.53 16.03; H115 7.12 -0.50 17.39; H116 4.02 -1.81 15.88; H117 4.93 -1.69 17.39; H118 5.53 -2.71 16.05"}, "difference_spectrum": {"about": "r²SCAN+rVV10's harmonic spectrum of the moving groups alone, after the step less before, for a field along the normal, with Gaussian lines 20 cm⁻¹ wide at half height. These are its largest peaks above 1020 cm⁻¹ that come from the bands given, each as the km/mol of one line of the same height. A band that only shifts makes a loss beside a gain, though one of the two can be too low or too weak to be listed. Gases aren't included. Nor are any groups that were held, whose intensities can change by as much or more, as an adsorbate screens or turns them.", "peaks": [{"per_cm": 3094, "gain": 1.7, "mostly": "antisymmetric C–H stretch of CH₃ on Si"}, {"per_cm": 3014, "gain": 13, "mostly": "symmetric C–H stretch of CH₃ on Si"}, {"per_cm": 2988, "gain": 39, "mostly": "antisymmetric C–H stretch of CH₃ on N"}, {"per_cm": 2965, "gain": 42, "mostly": "antisymmetric C–H stretch of CH₃ on N"}, {"per_cm": 2924, "gain": 19, "mostly": "symmetric C–H stretch of CH₃ on N"}, {"per_cm": 1470, "gain": 6.1, "mostly": "antisymmetric deformation of CH₃ on Si"}, {"per_cm": 1431, "gain": 2.6, "mostly": "antisymmetric deformation of CH₃ on N"}, {"per_cm": 1268, "gain": 27, "mostly": "umbrella of CH₃ on Si"}]}, "notes": ["No bands were calculated before the step, where the reacting site has only bare atoms."], "run_times": ["r²SCAN+rVV10 relaxation in VASP, after a rough warm-up in PBEsol (118 atoms): 1,135 s on 32 vCPUs (AMD EPYC).", "r²SCAN+rVV10 force constants and dipole derivatives by finite differences in VASP, after a rough warm-up in PBEsol, 8 runs (118 atoms): 1,694 to 9,586 s each on 32 vCPUs (AMD EPYC, Intel Xeon).", "r²SCAN+rVV10 forces in two fields along the normal in VASP, after a rough warm-up in PBEsol (118 atoms): 662 s on 32 vCPUs (AMD EPYC).", "rev-vdW-DF2 relaxation in VASP, after a rough warm-up in PBEsol (118 atoms): 1,353 s on 16 vCPUs (AMD EPYC).", "rev-vdW-DF2 force constants and dipole derivatives by finite differences in VASP, after a rough warm-up in PBEsol, 4 runs (118 atoms): 6,357 to 8,277 s each on 16 vCPUs (AMD EPYC, Intel Xeon).", "rev-vdW-DF2 forces in two fields along the normal in VASP, after a rough warm-up in PBEsol (118 atoms): 838 s on 16 vCPUs (AMD EPYC).", "PBEsol relaxation in VASP, after a rough warm-up in PBEsol (118 atoms): 1,153 s on 16 vCPUs (AMD EPYC).", "PBEsol force constants and dipole derivatives by finite differences in VASP, after a rough warm-up in PBEsol, 4 runs (118 atoms): 3,168 to 6,217 s each on 16 vCPUs (AMD EPYC, Intel Xeon).", "PBEsol Born charges by perturbation theory in VASP, after a rough warm-up in PBEsol (118 atoms): 24,857 s on 16 vCPUs (AMD EPYC).", "PBEsol forces in two fields along the normal in VASP, after a rough warm-up in PBEsol (118 atoms): 515 s on 16 vCPUs (AMD EPYC)."]}